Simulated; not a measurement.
{"formula": "Ba5As3", "space_group": "P6_3/mcm", "property": "surface energy and band edges", "of": {"face": "(0 0 0 1)", "termination": "half a plane of Ba, with Ba3As3 at 1.90 Å beneath it as cut"}, "method": {"name": "r²SCAN+rVV10 on a slab", "program": "dft", "known_error": "Magnets with a gap are untested, and on ten faces of other crystals ionisation energies were on average 0.8 eV too low in r²SCAN and 0.4 eV off in HSE06, and up to 1.7 and 1.1 too low."}, "notes": ["The slab was started in the crystal's magnetic order, and no other was tried at the face.", "The band edges given are the crystal's own.", "The surface stress is rough: in our test on one face of a metal, it went from 0.8 to 1.9 N/m with the mesh and the thickness.", "The cut leaves half of one plane on each side, and a face that ends in a whole plane can have very different values.", "The cut breaks 7.7 Ba–As (3.48 Å) bonds per nm², besides 7.7 Ba–As (4.01 Å) contacts, for the two new faces together.", "The slab's atoms weren't shaken in DFT, so any distortion that orders the orbitals at the face may have been missed. In our tests with a U on six faces whose ions have a choice of orbitals, shaking lowered two surface energies, by 12 and 23%.", "The slab is bare and stoichiometric. A learned potential (PET-OMat) chose its cut and starting positions, from which r²SCAN+rVV10 relaxed it, with its middle held. A reconstruction may have been missed.", "The remaining notes are on the crystal's structure and ground state.", "r²SCAN+rVV10 can choose the wrong magnetic order, or give one to a crystal that really has none."], "caution": "Some of these results are doubtful; see the notes after them.", "values": {"surface_energy_J_per_m2": 0.55, "ionisation_energy_eV": 2.17, "electron_affinity_eV": 1.95, "work_function_eV": 1.58, "gap_at_face_eV": 0.0, "tensile_surface_stress_averaged_over_directions_N_per_m": 0.0, "outer_atoms_move_out_from_slab_middle_A": {"Ba": -0.16}}, "structure": {"cell": {"a": 9.472, "c": 7.598}, "sites": [["Ba", "4d", "1/3", "2/3", 0], ["Ba", "6g", 0.2574, 0, 0.25], ["As", "6g", 0.6079, 0, 0.25]], "relaxed_in": "r²SCAN+rVV10", "starting_structure": "a calculated one from the Materials Project", "slab": {"atoms": 48, "thickness_A": 22.8, "surface_cell": {"a": 9.47, "b": 9.47, "gamma": 120.0}}}, "ground_state": {"method": "r²SCAN+rVV10", "program": "dft", "energy_above_hull_meV_per_atom": 0, "magnetic_order": "ferromagnetic", "kind_of_order_is_decided_in_this_method": false}, "notes_on_the_results": {"notes": ["The slab has no gap. That may be because its faces have states of their own, but also because its d or f electrons have filled other orbitals than in the crystal, so all its values are doubtful.", "In the slab's middle the Fermi level lies 0.4 eV above the crystal's gap. In a thick crystal, charge would pass between the face and the inside and bend the bands, so the ionisation energy and the affinity may be too high by about as much.", "A calculation of the band edges in HSE06 failed.", "Another cut of this face, which the learned potential puts about as low or lower, wasn't calculated to the end or failed a check.", "The remaining notes are on the crystal's structure and ground state.", "The magnetic order is undecided, since a rougher run with opposed spins, which are slight within the atomic spheres, ended near or below parallel spins and wasn't followed up.", "In r²SCAN+rVV10, a gap as narrow as this crystal's is often half the real one, or less."]}, "run_times": {"this_property": ["The learned potential PET-OMat, first guess at the structure, which DFT may not use (16 atoms): 9 s on 4 vCPUs (AMD EPYC).", "The learned potential PET-OMat, screening and relaxations of candidate slabs, 4 runs (at most 96 atoms): from 75 s (1 face) to 7.0 min (12 faces) on 16 vCPUs, summing to 12 min.", "r²SCAN+rVV10 single point, 20 runs (spin-polarised): from 21 s (16 atoms, 63 k-points) to 4.2 min (48 atoms, 30 k-points, cell with vacuum) on 16 vCPUs (AMD EPYC), summing to 33 min.", "r²SCAN+rVV10 single point (16 atoms, 45 k-points, spin-polarised): 29 s on 4 vCPUs (AMD EPYC).", "r²SCAN+rVV10 single point, 4 runs (spin-polarised, cell with vacuum): from 4.0 min (96 atoms, 24 k-points) to 7.5 min (80 atoms, 32 k-points) on 32 vCPUs (AMD EPYC), summing to 20 min.", "r²SCAN+rVV10 relaxation in a fixed cell, 11 runs (spin-polarised, cell with vacuum): from 39 s (32 atoms, 16 k-points, 2 steps) to 8.0 min (80 atoms, 6 k-points, 5 steps) on 16 vCPUs (AMD EPYC), summing to 32 min.", "r²SCAN+rVV10 relaxation in a fixed cell (80 atoms, 15 k-points, spin-polarised, cell with vacuum, 4 steps): 6.2 min on 32 vCPUs (AMD EPYC).", "HSE06 single point with band energies, 2 runs (16 atoms, 3×3×3 k-mesh, spin-polarised): 94 s (bands at 3 k-points) and 1.8 min (bands at 4 k-points) on 16 vCPUs (AMD EPYC).", "r²SCAN+rVV10 single point with band energies, 2 runs (16 atoms, bands at 1 k-point, spin-polarised): 24 s (3×3×3 k-mesh) and 32 s (36 k-points) on 4 vCPUs (AMD EPYC).", "HSE06 single point, unfinished (32 atoms, 9 k-points, spin-polarised, cell with vacuum): 5.0 h on 16 vCPUs (AMD EPYC).", "HSE06 single point, 2 runs (32 atoms, 6 k-points, spin-polarised, cell with vacuum): 34 to 43 min each on 32 vCPUs (AMD EPYC).", "Together these used 156 vCPU-hours.", "These runs were for 6 cuts of its faces together."]}}